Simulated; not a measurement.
{"material": "A free film of polar orthorhombic (Pca2₁) ZrO2 with (111) faces, 6 layers of cations thick, at its crystal's own lattice, with 1 × (OH⁻ added on the polarisation's positive face and H⁺ added on its negative one) in the cell, doped with 1 × (1 Al for Zr and 1 interstitial H) in the cell", "series": ["A free film of ZrO2, 6 layers of cations thick, with 4 in each, at its crystal's own lattice, doped with 1 × (1 Al for Zr and 1 interstitial H) in the cell. What changes is the phase and its face.", "A free film of a compound in the phase polar orthorhombic (Pca2₁) with (111) faces, 6 layers of cations thick, at its crystal's own lattice, with 1 × (OH⁻ added on the polarisation's positive face and H⁺ added on its negative one) in the cell, doped with 1 × (1 Al for the host's cation and 1 interstitial H) in the cell. What changes is the compound.", "A free film of polar orthorhombic (Pca2₁) ZrO2 with (111) faces, 6 layers of cations thick, at its crystal's own lattice, with 1 × (OH⁻ added on the polarisation's positive face and H⁺ added on its negative one) in the cell, doped with 1 × (a dopant's neutral group) in the cell. What changes is the dopant."], "method": "Plane-wave PAW DFT in VASP 6.6.1, with static nuclei and a 600 eV cutoff, on a neutral periodic film of Zr23AlO49H3 with 14 Å of vacuum and a dipole correction. It was cut from the crystal's r²SCAN+rVV10 structure (indexed on a cell of 5.273, 5.062 and 5.085 Å at 90.0°, 90.0° and 90.0°), with a face of 7.175 × 7.310 Å at 60.8°. Energies are on a 1×2 k-mesh that is shifted off Γ. Levels are on a 2×2 one with Γ, which can miss a band's edge, and so are HSE06's energies, as differences from r²SCAN+rVV10's. One-shot HSE06 is HSE06's energy and levels on r²SCAN+rVV10's orbitals, without self-consistency. There is no vibrational energy, substrate or electrode. The cell has 24 cation sites, 4 in each layer, so the dopants aren't dilute. At each depth the learned potential PET-MAD, with an electrostatic term of ours, searched their sites and surroundings, from the undoped film's r²SCAN+rVV10 structure. The dopants stay in the named layers of cations, or for an anion beside them, and anything that only balances their charge may lie about a layer further. The middle is only 2 layers under a face's, so it isn't the bulk. It is both central layers, which dopants may share, so the sign of the vacuum's step there can depend on which the search took. The faces' water and hydroxyls start as in the undoped film. Their protons may move, and their O may be replaced or taken, but they weren't otherwise searched again. A vacancy is the undoped film's site that ends empty, so one at an adsorbed water's or hydroxyl's place means that this has filled the vacancy in the lattice. r²SCAN+rVV10 relaxed the lowest few, with every atom free and steps from PET-MAD, and the other functionals' values are single points on the lowest that keeps the phase, or failing that the lowest. For the solution energy the undoped film takes up 1 cation of corundum and 0.5 H2O and gives off 1 cation of monoclinic ZrO2, with molecules as free ones at 0 K. By our own mark, a doped film keeps its phase if the bonds of the half of its cations that lie furthest from the dopants are, as vectors, within 0.16 Å of the undoped film's on average.", "known_errors": ["r²SCAN+rVV10's segregation energies, against 4 estimated from annealed surfaces (Y in ZrO2 and Al2O3, Ca in MgO and Mg in Al2O3): 143% off on average (our mark is 50%), and 3 are too large in size; 4 of 4 have the right sign. This missed our marks. Their trends across dopants, and the solution energies, are unchecked.", "The crystals' ionisation energies in HSE06, one-shot or self-consistent, against 9 from photoemission on oxides and GaN: 7% off on average (our mark is 10%), and 3 are too large in size; the changes between them are 71% off (mark 50%), and 24 of 27 go the right way. This missed our marks.", "A search with twice the effort, from another seed, found a lower form, by over 0.05 eV a cell, in 3 of 35 of the dopants' depths that keep their phase. The largest gain was 1.05 eV a cell, or 70% of their mean solution energy.", "With hydrogen on the faces, the levels depend on which of several nearly tied arrangements is lowest. In 33 of our first 94 watered films with several forms, those within 0.1 eV of each other differed by over 0.5 eV in the vacuum's step, and by up to 1.9 eV, or 30% of an ionisation energy.", "In PBEsol, Quantum ESPRESSO's energies for each area differ from VASP's by 1.1% on average, in 82 of our bare films.", "On average over the 319 of our bare ZrO2 films that had both, one-shot HSE06 differs from self-consistent HSE06 by 0.2% in the energy for each area, +0.05 eV (+0.6%) in the ionisation energy and +0.12 eV (+2.4%) in the gap.", "A dopant's own empty level may be further off. One-shot gaps are wider than self-consistent ones by 10% in TiO2, 32% in CeO2, and within 5% of them in our other compounds that had both.", "A doped film often has several nearly tied forms, and which is lowest can change the vacuum's step by 1 eV, or as much as its whole size."], "doubts": ["Some of these results are doubtful; see the notes after them."], "thickness_at_the_crystal's_density_nm": 1.78, "the_polarisation's_positive_face": "bottom", "segregation_energy_eV_per_Al": {"about": "The film's energy with the dopants there, over that with them in its middle.", "in the top layer": {"r²SCAN+rVV10": -1.149, "r²SCAN": -1.126, "PBEsol": -1.198, "LDA": -1.36, "one-shot HSE06": -1.24, "methods_agree_on_the_sign": "yes"}, "in the bottom layer": {"r²SCAN+rVV10": -1.231, "r²SCAN": -1.201, "PBEsol": -1.155, "LDA": -1.239, "one-shot HSE06": -1.293, "methods_agree_on_the_sign": "yes"}}, "about_the_edges": "Against the vacuum beside each face. The film's own edges are its last filled and first empty levels, wherever in the film they lie.", "the_undoped_film's_own_edges_eV": {"r²SCAN+rVV10": {"top": {"ionisation_energy": 6.09, "electron_affinity": 2.02}, "bottom": {"ionisation_energy": 6.53, "electron_affinity": 2.46}, "gap": 4.08}, "one-shot HSE06": {"top": {"ionisation_energy": 6.86, "electron_affinity": 1.54}, "bottom": {"ionisation_energy": 7.3, "electron_affinity": 1.99}, "gap": 5.31}}, "about_the_sites": "Coordinations are Hoppe's effective ones, with their weighted bond lengths, and charges are Bader's.", "with_the_dopants": {"in the top layer": {"search": "PET-MAD relaxed 1030 starts, of which 0 left the phase, and r²SCAN+rVV10 relaxed 4. Of PET-MAD's starts, 3 came from the forms that like dopants or hosts take. The others ended +0.14, +0.17 and +0.25 eV from this one.", "r²SCAN+rVV10_change_in_the_bonds_far_from_them_A": 0.01, "that_change_in_each_layer_from_the_top_A": [0.76, 0.13, 0.02, 0.01, 0.0, 0.0], "solution_energy_eV_per_Al": {"r²SCAN+rVV10": -0.176, "r²SCAN": -0.156, "PBEsol": -0.304, "LDA": -0.543, "one-shot HSE06": -0.181, "methods_agree_on_the_sign": "yes"}, "change_from_the_undoped_film_in_the_top's_vacuum_over_the_bottom's_eV": {"r²SCAN+rVV10": 0.72, "r²SCAN": 0.73, "PBEsol": 0.7, "LDA": 0.71}, "the_film's_own_edges_eV": {"r²SCAN+rVV10": {"top": {"ionisation_energy": 6.8, "electron_affinity": 2.84}, "bottom": {"ionisation_energy": 6.52, "electron_affinity": 2.56}, "gap": 3.96}, "one-shot HSE06": {"top": {"ionisation_energy": 7.56, "electron_affinity": 2.37}, "bottom": {"ionisation_energy": 7.29, "electron_affinity": 2.09}, "gap": 5.19}}, "r²SCAN+rVV10_sites": [{"what": "Al", "depth_under_the_top_layer_A": 0.28, "coordination": 4.9, "bond_A": 1.839, "bader_charge_e": 2.5}, {"what": "H", "depth_under_the_top_layer_A": -1.15, "distances_to_those_before_A": [2.53]}]}, "in the middle": {"search": "PET-MAD relaxed 589 starts, of which 0 left the phase, and r²SCAN+rVV10 relaxed 5. Of PET-MAD's starts, 1 came from the forms that like dopants or hosts take. The others ended +0.10, +0.10, +0.14 and +0.14 eV from this one.", "r²SCAN+rVV10_change_in_the_bonds_far_from_them_A": 0.02, "that_change_in_each_layer_from_the_top_A": [0.01, 0.07, 0.25, 0.12, 0.04, 0.02], "solution_energy_eV_per_Al": {"r²SCAN+rVV10": 0.973, "r²SCAN": 0.97, "PBEsol": 0.894, "LDA": 0.817, "one-shot HSE06": 1.059, "methods_agree_on_the_sign": "yes"}, "change_from_the_undoped_film_in_the_top's_vacuum_over_the_bottom's_eV": {"r²SCAN+rVV10": 0.16, "r²SCAN": 0.16, "PBEsol": 0.14, "LDA": 0.14}, "the_film's_own_edges_eV": {"r²SCAN+rVV10": {"top": {"ionisation_energy": 6.27, "electron_affinity": 2.17}, "bottom": {"ionisation_energy": 6.55, "electron_affinity": 2.45}, "gap": 4.1}, "one-shot HSE06": {"top": {"ionisation_energy": 7.04, "electron_affinity": 1.71}, "bottom": {"ionisation_energy": 7.32, "electron_affinity": 2.0}, "gap": 5.32}}, "r²SCAN+rVV10_sites": [{"what": "Al", "depth_under_the_top_layer_A": 5.42, "coordination": 5.9, "bond_A": 1.943, "bader_charge_e": 2.52}, {"what": "H", "depth_under_the_top_layer_A": 7.37, "distances_to_those_before_A": [2.17]}]}, "in the bottom layer": {"search": "PET-MAD relaxed 915 starts, of which 0 left the phase, and r²SCAN+rVV10 relaxed 3. Of PET-MAD's starts, 2 came from the forms that like dopants or hosts take. The others ended +0.02 and +0.07 eV from this one.", "r²SCAN+rVV10_change_in_the_bonds_far_from_them_A": 0.0, "that_change_in_each_layer_from_the_top_A": [0.0, 0.0, 0.0, 0.01, 0.05, 0.35], "solution_energy_eV_per_Al": {"r²SCAN+rVV10": -0.258, "r²SCAN": -0.232, "PBEsol": -0.261, "LDA": -0.422, "one-shot HSE06": -0.234, "methods_agree_on_the_sign": "yes"}, "change_from_the_undoped_film_in_the_top's_vacuum_over_the_bottom's_eV": {"r²SCAN+rVV10": -0.27, "r²SCAN": -0.27, "PBEsol": -0.26, "LDA": -0.26}, "the_film's_own_edges_eV": {"r²SCAN+rVV10": {"top": {"ionisation_energy": 6.31, "electron_affinity": 2.04}, "bottom": {"ionisation_energy": 7.02, "electron_affinity": 2.76}, "gap": 4.27}, "one-shot HSE06": {"top": {"ionisation_energy": 7.05, "electron_affinity": 1.57}, "bottom": {"ionisation_energy": 7.77, "electron_affinity": 2.28}, "gap": 5.48}}, "r²SCAN+rVV10_sites": [{"what": "Al", "depth_under_the_top_layer_A": 14.51, "coordination": 4.9, "bond_A": 1.852, "bader_charge_e": 2.5}, {"what": "H", "depth_under_the_top_layer_A": 16.09, "distances_to_those_before_A": [2.29]}]}}, "r²SCAN+rVV10_structure_with_the_dopants_in_the_bottom_layer": {"cell_A": [[7.175, 0.0, 0.0], [3.572, 6.378, 0.0], [0.0, 0.0, 32.4]], "fractional_positions": {"H": "0.6368 0.6118 0.7846; 0.9506 0.2677 0.2237; 0.2832 0.9269 0.2154", "O": "0.5901 0.5662 0.7610; 0.0806 0.2709 0.7491; 0.6508 0.1689 0.7417; 0.1349 0.6438 0.7412; 0.4870 0.9445 0.7279; 0.0119 0.9923 0.7030; 0.4744 0.4938 0.6927; 0.8530 0.5768 0.6916; 0.2758 0.2590 0.6673; 0.7422 0.9542 0.6572; 0.3294 0.8531 0.6537; 0.8164 0.3005 0.6505; 0.1455 0.6451 0.6341; 0.6723 0.6688 0.6116; 0.1371 0.1717 0.6019; 0.5211 0.2578 0.5994; 0.9286 0.9429 0.5749; 0.3943 0.6479 0.5667; 0.9906 0.5356 0.5627; 0.4771 0.9857 0.5586; 0.8050 0.3285 0.5428; 0.3339 0.3520 0.5201; 0.7960 0.8511 0.5096; 0.1754 0.9464 0.5080; 0.5857 0.6242 0.4840; 0.0525 0.3351 0.4753; 0.6532 0.2168 0.4711; 0.1368 0.6696 0.4670; 0.4649 0.0134 0.4517; 0.9945 0.0373 0.4283; 0.4566 0.5327 0.4185; 0.8259 0.6325 0.4160; 0.2437 0.3081 0.3925; 0.7128 0.0193 0.3836; 0.3180 0.9003 0.3810; 0.7992 0.3521 0.3747; 0.1165 0.6988 0.3632; 0.6514 0.7206 0.3338; 0.1193 0.2225 0.3256; 0.4912 0.3163 0.3250; 0.8976 0.9997 0.3012; 0.3269 0.7420 0.3003; 0.9786 0.5649 0.2872; 0.4453 0.0494 0.2834; 0.6956 0.4317 0.2571; 0.3109 0.4120 0.2466; 0.7898 0.8909 0.2357; 0.0878 0.1663 0.2345; 0.3650 0.7775 0.2226", "Zr": "0.3216 0.3074 0.7261; 0.3279 0.7809 0.7190; 0.8161 0.3232 0.7186; 0.8152 0.8533 0.7172; 0.0065 0.9846 0.6327; 0.9909 0.4745 0.6317; 0.4869 0.5207 0.6278; 0.4736 0.0129 0.6240; 0.6668 0.6638 0.5418; 0.6559 0.1528 0.5383; 0.1441 0.2088 0.5363; 0.1340 0.6955 0.5330; 0.3271 0.3475 0.4505; 0.3161 0.8374 0.4477; 0.8071 0.8906 0.4442; 0.7949 0.3783 0.4412; 0.9945 0.0294 0.3580; 0.9719 0.5217 0.3555; 0.4612 0.5759 0.3541; 0.4543 0.0631 0.3507; 0.6245 0.7273 0.2664; 0.6324 0.1966 0.2650; 0.1198 0.7398 0.2586", "Al": "0.1724 0.2849 0.2723"}}, "notes_on_the_results": {"doubts": ["With the host's own atoms put back, the film with the dopants in the top layer relaxes in PET-MAD to 0.46 eV over the undoped film, so its values probably include a lasting rearrangement of the host or its protons."]}, "run_times": ["a crystal's r²SCAN+rVV10 relaxation in VASP, with steps from PET-MAD, 2 runs (12 atoms): 274 to 1,361 s each on 16 vCPUs (AMD EPYC).", "a search of the faces with the learned potential PET-MAD, 4 runs (72 to 75 atoms): 209 to 513 s each on 16 vCPUs (AMD EPYC, Intel Xeon).", "a film's r²SCAN+rVV10 relaxation in VASP, with steps from PET-MAD, 15 runs (75 to 76 atoms): 778 to 1,912 s each on 16 vCPUs (AMD EPYC, Intel Xeon).", "a search of the dopants' sites with the learned potential PET-MAD, 16 runs (76 atoms): 187 to 1,121 s each on 32 vCPUs (AMD EPYC, Intel Xeon).", "a search of the dopants' sites with the learned potential PET-MAD, 3 runs (76 atoms): 33 to 132 s each on 8 vCPUs (Intel Xeon).", "a film's single points in VASP, in r²SCAN+rVV10, r²SCAN, PBEsol and the LDA, with Bader's charges by critic2, 4 runs (75 to 76 atoms): 1,790 to 2,149 s each on 16 vCPUs (AMD EPYC, Intel Xeon).", "a film's one-shot HSE06 single point in VASP, after one in r²SCAN+rVV10, 4 runs (75 to 76 atoms): 1,252 to 1,734 s each on 32 vCPUs (AMD EPYC, Intel Xeon).", "a crystal's single points in VASP, in r²SCAN+rVV10, r²SCAN, PBEsol and the LDA, with Bader's charges by critic2, 2 runs (10 to 12 atoms): 209 to 283 s each on 8 vCPUs (AMD EPYC, Intel Xeon).", "a crystal's one-shot HSE06 single point in VASP, after one in r²SCAN+rVV10, 3 runs (10 to 12 atoms): 153 to 297 s each on 8 vCPUs (AMD EPYC).", "a crystal's r²SCAN+rVV10 relaxation in VASP, with steps from PET-MAD (10 atoms): 385 s on 8 vCPUs (AMD EPYC).", "a crystal's single points in VASP, in r²SCAN+rVV10, r²SCAN, PBEsol and the LDA, with Bader's charges by critic2 (12 atoms): 179 s on 16 vCPUs (AMD EPYC).", "a molecule's r²SCAN+rVV10 relaxation in VASP, and its single points in the other functionals (3 atoms): 457 s on 16 vCPUs (AMD EPYC)."]}